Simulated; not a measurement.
{"formula": "C34H30N4O2", "space_group": "P-1", "property": "electric field gradients and quadrupole couplings", "method": {"name": "r²SCAN+rVV10", "program": "dft", "known_error": "In our tests on 74 crystals, 83 quadrupole couplings of various elements lay typically 10% from the measured ones, and within 25% four times in five, though small ones can be far off."}, "notes": ["The gradients are for atoms at rest. Vzz is the tensor's principal value of largest size. A coupling is the size of eQVzz/h, for the isotope's tabulated quadrupole moment Q (Stone, IAEA, INDC(NDS)-0833, 2021). A site's number counts its element's sites in the structure's order.", "Our tests had no ²H, and no ¹⁴N in a molecule. Where water or a CH₃, NH₃ or NH₄ group turns, a measured coupling is an average, and can be far smaller.", "The remaining notes are on the crystal's structure and ground state.", "In a crystal of molecules, the gap in r²SCAN+rVV10 was typically 35 to 45% narrower than by G₀W₀ in our tests."], "caution": "Some of these results are doubtful; see the notes after them.", "structure": {"cell": {"a": 8.831, "b": 9.148, "c": 9.696, "alpha": 73.89, "beta": 69.82, "gamma": 62.11}, "sites": [["C", "2i", 0.0091, 0.0332, 0.1778], ["C", "2i", 0.0692, 0.4898, 0.7869], ["C", "2i", 0.0847, 0.9402, 0.2962], ["C", "2i", 0.077, 0.4083, 0.6815], ["C", "2i", 0.0946, 0.1238, 0.0684], ["C", "2i", 0.1514, 0.7804, 0.4949], ["C", "2i", 0.2236, 0.483, 0.8018], ["C", "2i", 0.2416, 0.9408, 0.3023], ["C", "2i", 0.2512, 0.1228, 0.0759], ["C", "2i", 0.2405, 0.3134, 0.5933], ["C", "2i", 0.3275, 0.0313, 0.1934], ["C", "2i", 0.3449, 0.5968, 0.0927], ["C", "2i", 0.3857, 0.3936, 0.7101], ["C", "2i", 0.3968, 0.307, 0.6071], ["C", "2i", 0.413, 0.4233, 0.1259], ["C", "2i", 0.4286, 0.7982, 0.4877], ["C", "2i", 0.4314, 0.6734, 0.9675], ["H", "2i", 0.0426, 0.583, 0.3344], ["H", "2i", 0.0583, 0.4386, 0.1444], ["H", "2i", 0.0393, 0.1984, 0.9749], ["H", "2i", 0.1117, 0.9659, 0.8283], ["H", "2i", 0.1503, 0.6971, 0.5986], ["H", "2i", 0.1427, 0.2071, 0.522], ["H", "2i", 0.2189, 0.5474, 0.8826], ["H", "2i", 0.2242, 0.6736, 0.1645], ["H", "2i", 0.3128, 0.196, -0.0119], ["H", "2i", 0.3455, 0.3638, 0.2238], ["H", "2i", 0.3773, 0.8088, 0.9447], ["H", "2i", 0.4042, 0.7347, 0.6015], ["H", "2i", 0.4484, 0.0301, 0.1994], ["H", "2i", 0.4296, 0.9152, 0.4942], ["H", "2i", 0.5059, 0.3883, 0.7216], ["O", "2i", 0.2544, 0.2266, 0.4944], ["N", "2i", 0.0317, 0.8382, 0.4192], ["N", "2i", 0.2796, 0.8378, 0.4313]], "relaxed_in": "r²SCAN+rVV10", "starting_structure": "a measured one from the Crystallography Open Database"}, "values": {"sites": {"C1": {"Vzz_1e21_V_per_m2": 2.42, "asymmetry": 0.25}, "C2": {"Vzz_1e21_V_per_m2": 3.04, "asymmetry": 0.08}, "C3": {"Vzz_1e21_V_per_m2": -2.15, "asymmetry": 0.36}, "C4": {"Vzz_1e21_V_per_m2": 2.04, "asymmetry": 0.29}, "C5": {"Vzz_1e21_V_per_m2": 2.64, "asymmetry": 0.02}, "C6": {"Vzz_1e21_V_per_m2": -2.74, "asymmetry": 0.42}, "C7": {"Vzz_1e21_V_per_m2": 2.31, "asymmetry": 0.1}, "C8": {"Vzz_1e21_V_per_m2": -2.6, "asymmetry": 0.2}, "C9": {"Vzz_1e21_V_per_m2": 2.72, "asymmetry": 0.06}, "C10": {"Vzz_1e21_V_per_m2": -3.3, "asymmetry": 0.16}, "C11": {"Vzz_1e21_V_per_m2": 2.23, "asymmetry": 0.33}, "C12": {"Vzz_1e21_V_per_m2": 3.02, "asymmetry": 0.1}, "C13": {"Vzz_1e21_V_per_m2": 2.88, "asymmetry": 0.12}, "C14": {"Vzz_1e21_V_per_m2": 1.7, "asymmetry": 0.88}, "C15": {"Vzz_1e21_V_per_m2": 3.11, "asymmetry": 0.07}, "C16": {"Vzz_1e21_V_per_m2": 3.4, "asymmetry": 0.29}, "C17": {"Vzz_1e21_V_per_m2": 3.02, "asymmetry": 0.16}, "H1": {"Vzz_1e21_V_per_m2": 2.91, "asymmetry": 0.08, "isotope": "2H", "quadrupole_coupling_size_MHz": 0.201, "highest_NQR_line_MHz": 0.155}, "H2": {"Vzz_1e21_V_per_m2": 2.86, "asymmetry": 0.06, "isotope": "2H", "quadrupole_coupling_size_MHz": 0.198, "highest_NQR_line_MHz": 0.151}, "H3": {"Vzz_1e21_V_per_m2": 2.87, "asymmetry": 0.06, "isotope": "2H", "quadrupole_coupling_size_MHz": 0.199, "highest_NQR_line_MHz": 0.152}, "H4": {"Vzz_1e21_V_per_m2": 2.91, "asymmetry": 0.06, "isotope": "2H", "quadrupole_coupling_size_MHz": 0.201, "highest_NQR_line_MHz": 0.154}, "H5": {"Vzz_1e21_V_per_m2": 2.77, "asymmetry": 0.09, "isotope": "2H", "quadrupole_coupling_size_MHz": 0.191, "highest_NQR_line_MHz": 0.148}, "H6": {"Vzz_1e21_V_per_m2": 2.17, "asymmetry": 0.19, "isotope": "2H", "quadrupole_coupling_size_MHz": 0.15, "highest_NQR_line_MHz": 0.119}, "H7": {"Vzz_1e21_V_per_m2": 2.89, "asymmetry": 0.07, "isotope": "2H", "quadrupole_coupling_size_MHz": 0.2, "highest_NQR_line_MHz": 0.153}, "H8": {"Vzz_1e21_V_per_m2": 2.88, "asymmetry": 0.06, "isotope": "2H", "quadrupole_coupling_size_MHz": 0.199, "highest_NQR_line_MHz": 0.152}, "H9": {"Vzz_1e21_V_per_m2": 2.85, "asymmetry": 0.06, "isotope": "2H", "quadrupole_coupling_size_MHz": 0.197, "highest_NQR_line_MHz": 0.151}, "H10": {"Vzz_1e21_V_per_m2": 2.77, "asymmetry": 0.06, "isotope": "2H", "quadrupole_coupling_size_MHz": 0.192, "highest_NQR_line_MHz": 0.147}, "H11": {"Vzz_1e21_V_per_m2": 2.87, "asymmetry": 0.06, "isotope": "2H", "quadrupole_coupling_size_MHz": 0.198, "highest_NQR_line_MHz": 0.152}, "H12": {"Vzz_1e21_V_per_m2": 2.66, "asymmetry": 0.08, "isotope": "2H", "quadrupole_coupling_size_MHz": 0.184, "highest_NQR_line_MHz": 0.141}, "H13": {"Vzz_1e21_V_per_m2": 2.92, "asymmetry": 0.07, "isotope": "2H", "quadrupole_coupling_size_MHz": 0.202, "highest_NQR_line_MHz": 0.155}, "H14": {"Vzz_1e21_V_per_m2": 2.62, "asymmetry": 0.05, "isotope": "2H", "quadrupole_coupling_size_MHz": 0.181, "highest_NQR_line_MHz": 0.138}, "H15": {"Vzz_1e21_V_per_m2": 2.87, "asymmetry": 0.07, "isotope": "2H", "quadrupole_coupling_size_MHz": 0.198, "highest_NQR_line_MHz": 0.152}, "O": {"Vzz_1e21_V_per_m2": 14.3, "asymmetry": 0.58, "isotope": "17O", "quadrupole_coupling_size_MHz": 8.84, "highest_NQR_line_MHz": 2.51}, "N1": {"Vzz_1e21_V_per_m2": -5.88, "asymmetry": 0.5, "Vzz_axis": "at 50° to its shortest bond (to C)", "isotope": "14N", "quadrupole_coupling_size_MHz": 2.91, "highest_NQR_line_MHz": 2.55}, "N2": {"Vzz_1e21_V_per_m2": -6.24, "asymmetry": 0.12, "Vzz_axis": "at 90° to its shortest bond (to C)", "isotope": "14N", "quadrupole_coupling_size_MHz": 3.08, "highest_NQR_line_MHz": 2.41}}}, "ground_state": {"method": "r²SCAN+rVV10", "program": "dft", "energy_above_hull_meV_per_atom": 167, "magnetic_order": "none"}, "notes_on_the_results": {"notes": ["By Löwdin's projections, N1's p orbital along the axis of Vzz holds 1.51 electrons, and the two across it 1.22 each on average; N2's p orbital along the axis of Vzz holds 1.50 electrons, and the two across it 1.19 each on average. These counts move charge from anions to cations, so they compare only between sites with like neighbours, and to about 0.03 electron. In our tests such counts followed large changes of a gradient, but not always those of about 10%.", "Where the asymmetry is near 1, Vzz's sign and axis say little.", "The remaining notes are on the crystal's structure and ground state.", "Its volume ends 5% smaller than in the measured structure from which it began. The calculation leaves out thermal and zero-point expansion."]}, "run_times": {"this_property": ["r²SCAN+rVV10 single point with electric field gradients (70 atoms, 80 k-points): 26 s on 16 vCPUs (AMD EPYC).", "r²SCAN+rVV10 single point (70 atoms, 80 k-points): 39 s on 16 vCPUs (AMD EPYC).", "Together these used 17 vCPU-minutes."]}}